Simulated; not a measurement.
{"formula": "K2Fe(SO4)2·6H2O", "space_group": "P2_1/c", "property": "Bader charges", "method": {"name": "r²SCAN+U (U = 2.5 eV on Fe), with Bader's analysis of the density", "program": "our DFT code", "known_error": "In our tests on over 100 crystals, our DFT code's and VASP's mean charges of an element differed by 0.01 e in the median, and by about 0.3 e at most, in perchlorates, where our DFT code's match a calculation with all the electrons."}, "notes": ["Sites are numbered by element in the order of the structure's list, and are given only where an element's atoms differ by 0.05 e or more.", "A Bader charge is not an oxidation state: in a salt it's usually smaller, and in an alloy it also counts how the atoms share the space.", "Our own script averages the atoms' charges, and gives any maximum of the density on a bond between two like atoms of a non-metal or metalloid to those atoms.", "The remaining notes are on the crystal's structure and ground state.", "In our tests on oxides, the gap in r²SCAN with a U missed measured ones by 0.5 eV on average, and was about as often too wide as too narrow.", "r²SCAN+U can choose the wrong magnetic order, or give one to a crystal that really has none."], "caution": "The crystal's structure or ground state is in some doubt; see the notes after the results.", "values": {"mean_charges_e": {"K": 0.9, "Fe": 1.54, "H": 0.64, "S": 4.06, "O": -1.37}, "charges_of_unlike_sites_e": {"O1": -1.28, "O2": -1.43, "O3": -1.26, "O4": -1.43, "O5": -1.29, "O6": -1.43, "O7": -1.44}, "mean_basin_volumes_Å3": {"K": 20.9, "Fe": 9.9, "H": 1.7, "S": 3.6, "O": 17.6}}, "structure": {"cell": {"a": 6.189, "b": 12.144, "c": 8.994, "beta": 103.89}, "sites": [["K", "4e", 0.3425, 0.1579, 0.6339], ["Fe", "2a", 0, 0, 0], ["H", "4e", -0.0781, 0.1036, 0.726], ["H", "4e", -0.0055, 0.1941, 0.8528], ["H", "4e", 0.099, 0.1245, 0.2578], ["H", "4e", 0.3377, 0.5628, 0.3939], ["H", "4e", 0.3327, 0.6471, 0.5267], ["H", "4e", 0.3262, 0.0894, 0.2234], ["S", "4e", 0.2768, 0.633, 0.0868], ["O", "4e", 0.0282, 0.1191, 0.8246], ["O", "4e", 0.0532, 0.669, 0.1017], ["O", "4e", 0.1761, 0.1162, 0.1755], ["O", "4e", 0.2583, 0.5735, 0.9413], ["O", "4e", 0.2987, 0.5703, 0.4933], ["O", "4e", 0.3801, 0.5586, 0.2157], ["O", "4e", 0.4239, 0.7306, 0.093]], "relaxed_in": "r²SCAN+U (U = 2.5 eV on Fe)", "starting_structure": "a measured one from the Crystallography Open Database"}, "ground_state": {"method": "r²SCAN+U", "program": "our DFT code", "energy_above_hull_meV_per_atom": 0, "magnetic_order": "ferromagnetic", "kind_of_order_is_decided_in_this_method": false}, "notes_on_the_results": {"notes": ["The remaining notes are on the crystal's structure and ground state.", "The magnetic order is undecided, since the lowest states are too close to rank with confidence."]}, "run_times": {"this_property": ["Our DFT code, r²SCAN+U single point with Bader charges (62 atoms, 63 k-points, spin-polarised): 2.0 min on 16 vCPUs (Intel Xeon)."]}}